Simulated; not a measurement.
{"formula": "ScPSe3S", "space_group": "P-1", "property": "electric field gradients and quadrupole couplings", "method": {"name": "r²SCAN+rVV10", "program": "dft", "known_error": "In our tests on 74 crystals, 83 quadrupole couplings of various elements lay typically 10% from the measured ones, and within 25% four times in five, though small ones can be far off."}, "notes": ["The gradients are for atoms at rest. Vzz is the tensor's principal value of largest size. A coupling is the size of eQVzz/h, for the isotope's tabulated quadrupole moment Q (Stone, IAEA, INDC(NDS)-0833, 2021). A site's number counts its element's sites in the structure's order.", "The remaining notes are on the crystal's structure and ground state.", "The gap in r²SCAN+rVV10 is typically 20 to 30% too narrow, by our tests."], "caution": "The crystal's structure or ground state is in some doubt; see the notes after the results.", "values": {"sites": {"Sc": {"Vzz_1e21_V_per_m2": 1.51, "asymmetry": 0.61, "Vzz_axis": "at 74° to its shortest bond (to S)", "isotope": "45Sc", "quadrupole_coupling_size_MHz": 8.05, "highest_NQR_line_MHz": 1.66}, "P": {"Vzz_1e21_V_per_m2": -1.23, "asymmetry": 0.24}, "Se1": {"Vzz_1e21_V_per_m2": 40.9, "asymmetry": 0.1}, "Se2": {"Vzz_1e21_V_per_m2": 44.3, "asymmetry": 0.13}, "Se3": {"Vzz_1e21_V_per_m2": 41.7, "asymmetry": 0.23}, "S": {"Vzz_1e21_V_per_m2": 17.4, "asymmetry": 0.14, "isotope": "33S", "quadrupole_coupling_size_MHz": 29.2, "highest_NQR_line_MHz": 14.6}}}, "structure": {"cell": {"a": 6.48, "b": 6.682, "c": 6.927, "alpha": 84.7, "beta": 88.02, "gamma": 80.59}, "sites": [["Sc", "2i", 0.2011, 0.1986, 0.0659], ["P", "2i", 0.3123, 0.7652, 0.8136], ["Se", "2i", 0.0771, 0.0421, 0.7405], ["Se", "2i", 0.4099, 0.2683, 0.373], ["Se", "2i", 0.4096, 0.7825, 0.1144], ["S", "2i", 0.1223, 0.5477, 0.8011]], "relaxed_in": "r²SCAN+rVV10", "starting_structure": "a calculated one from the Open Quantum Materials Database"}, "ground_state": {"method": "r²SCAN+rVV10", "program": "dft", "energy_above_hull_meV_per_atom": 8, "magnetic_order": "none"}, "notes_on_the_results": {"notes": ["The remaining notes are on the crystal's structure and ground state.", "Another structure of this formula, one from OQMD in space group P-1 too but with its atoms arranged differently, lies 7 meV per atom below the crystal."]}, "run_times": {"this_property": ["r²SCAN+rVV10 single point with electric field gradients (12 atoms, 144 k-points): 9 s on 16 vCPUs (AMD EPYC)."]}}